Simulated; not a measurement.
{"formula": "Al2SbAs", "space_group": "I-42d", "property": "phonon spectrum", "method": {"name": "harmonic phonons by finite displacements in r²SCAN+rVV10", "program": "The DFT code for the forces and phonopy 4.13 for the interpolation, with our own scripts for the force constants and sums", "known_error": "In our tests of r²SCAN on insulators without moments, the highest optical frequency at Γ, without any longitudinal shift, was typically 1.3% from the measured one (91 crystals) and the entropy at 298 K 1.2% (62), with nine in ten within about 6 and 4%, but one soft polar mode was 30% too low."}, "notes": ["The force constants are from frozen waves at 4 distinct wavevectors, on a superlattice that is at least 11 Å across.", "The LO–TO splitting is from Born charges and ε∞ found by perturbation theory with r²SCAN.", "The optical frequencies at Γ are without the shift of the longitudinal modes.", "The sums over the modes are given whether or not the crystal survives to each temperature, and leave out anharmonicity and thermal expansion.", "An instability between the calculated wavevectors could be missed, as could a weak one to a uniform strain.", "The Debye temperature is that of a Debye spectrum with the same mean frequency, and can lie far from the usual one, which rests on the sound waves.", "The dispersion's lines are in the reciprocal axes of the conventional cell, and run from Γ up to the wave that doubles the primitive cell. A point with * is interpolated, which is least sure for the lowest branches, and can make a real mode imaginary. At ζ = 0 the longitudinal modes have their shift for that direction.", "Wavevectors q are in the reciprocal axes of the conventional cell.", "The values leave out spin–orbit coupling.", "The remaining notes are on the crystal's structure and ground state.", "The gap in r²SCAN+rVV10 is typically 20 to 30% too narrow, by our tests.", "With spin–orbit coupling a gap in r²SCAN+rVV10 is usually too narrow, so it needn't be nearer the real one than the gap without."], "values": {"has_imaginary_modes": false, "highest_frequency_cm-1": 375, "optical_frequencies_at_gamma_cm-1": [82, 82, 110, 114, 114, 115, 171, 171, 193, 299, 299, 315, 318, 319, 320, 320, 323, 342, 342, 346, 369], "highest_longitudinal_frequency_at_gamma_cm-1": 371, "frequencies_at_zone_boundary_cm-1": {"q = (1/2, 1/2, 0)": [61, 61, 62, 62, 76, 76, 110, 110, 154, 154, 187, 187, 310, 310, 318, 318, 320, 320, 335, 335, 342, 342, 355, 355], "q = (1/2, 0, 1/2)": [69, 76, 85, 88, 90, 97, 118, 118, 130, 148, 166, 176, 304, 305, 307, 309, 323, 325, 326, 328, 336, 339, 352, 357], "q = (0, 0, 1)": [70, 70, 72, 72, 81, 81, 90, 90, 135, 135, 188, 188, 298, 298, 309, 309, 319, 319, 330, 330, 362, 362, 375, 375]}, "dispersion_cm-1": {"(ζ, 0, 0)": {"ζ = 0": [0, 0, 0, 82, 82, 110, 114, 114, 115, 171, 171, 193, 299, 300, 315, 318, 319, 320, 321, 323, 342, 346, 369, 370], "ζ = 1/4*": [41, 47, 64, 89, 91, 98, 102, 117, 122, 168, 168, 186, 298, 299, 312, 316, 320, 324, 326, 326, 339, 342, 354, 367], "ζ = 1/2*": [70, 72, 79, 83, 101, 104, 111, 116, 129, 158, 160, 174, 304, 304, 306, 312, 323, 327, 328, 332, 334, 334, 346, 362], "ζ = 3/4*": [71, 74, 81, 83, 84, 93, 96, 102, 140, 141, 174, 181, 298, 300, 307, 310, 320, 327, 330, 334, 348, 350, 362, 367], "ζ = 1": [70, 70, 72, 72, 81, 81, 90, 90, 135, 135, 188, 188, 298, 298, 309, 309, 319, 319, 330, 330, 362, 362, 375, 375]}, "(ζ, ζ, 0)": {"ζ = 0": [0, 0, 0, 82, 82, 110, 114, 114, 115, 171, 171, 193, 299, 300, 315, 318, 319, 320, 321, 323, 342, 346, 369, 370], "ζ = 1/8*": [24, 32, 50, 83, 92, 101, 103, 117, 120, 169, 171, 189, 297, 300, 314, 315, 320, 323, 324, 325, 341, 343, 361, 367], "ζ = 1/4*": [46, 64, 78, 83, 86, 97, 100, 114, 119, 167, 175, 184, 298, 304, 313, 317, 321, 325, 327, 334, 338, 341, 351, 360], "ζ = 3/8*": [62, 67, 68, 76, 78, 83, 95, 120, 134, 164, 183, 186, 305, 309, 314, 320, 321, 323, 331, 336, 339, 343, 352, 354], "ζ = 1/2": [61, 61, 62, 62, 76, 76, 110, 110, 154, 154, 187, 187, 310, 310, 318, 318, 320, 320, 335, 335, 342, 342, 355, 355]}, "(0, 0, ζ)": {"ζ = 0": [0, 0, 0, 82, 82, 110, 114, 114, 115, 171, 171, 193, 299, 299, 318, 318, 319, 320, 320, 323, 342, 342, 369, 371], "ζ = 1/4*": [20, 20, 35, 83, 83, 107, 110, 110, 110, 174, 174, 189, 299, 299, 308, 315, 320, 320, 333, 334, 341, 341, 370, 371], "ζ = 1/2*": [40, 40, 67, 82, 82, 98, 101, 101, 101, 177, 180, 180, 298, 298, 305, 312, 319, 319, 337, 337, 347, 350, 370, 372], "ζ = 3/4*": [58, 58, 79, 79, 81, 88, 93, 93, 109, 159, 186, 186, 298, 298, 306, 311, 319, 319, 333, 333, 358, 360, 372, 374], "ζ = 1": [70, 70, 72, 72, 81, 81, 90, 90, 135, 135, 188, 188, 298, 298, 309, 309, 319, 319, 330, 330, 362, 362, 375, 375]}}, "density_of_states": {"bin_width_cm-1": 20, "percent_of_modes": [0, 1, 2, 11, 12, 8, 2, 3, 9, 2, 0, 0, 0, 0, 2, 15, 19, 11, 3]}, "mean_frequency_cm-1": 219, "mean_frequency_by_element_cm-1": {"Al": 290, "Sb": 125, "As": 171}, "debye_temperature_of_the_mean_frequency_K": 420, "widest_gap_cm-1": 104, "branch_groups": [{"branches": 12, "range_cm-1": [0, 193], "kinetic_energy_percent": {"Sb": 44, "As": 40, "Al": 17}}, {"branches": 12, "range_cm-1": [297, 375], "kinetic_energy_percent": {"Al": 83, "As": 10}}], "zero_point_energy_meV_per_atom": 40.7, "vibrational_free_energy_meV_per_atom": {"50 K": 40, "100 K": 37, "200 K": 21, "298 K": -5, "600 K": -126, "1000 K": -344}, "vibrational_entropy_J_per_K_mol_atoms": {"50 K": 3.3, "100 K": 9.7, "200 K": 21.0, "298 K": 29.5, "600 K": 45.9, "1000 K": 58.4}, "isochoric_heat_capacity_J_per_K_mol_atoms": {"50 K": 6.2, "100 K": 12.6, "200 K": 19.8, "298 K": 22.3, "600 K": 24.2, "1000 K": 24.7}, "isochoric_specific_heat_at_298_K_J_per_g_K": 0.356, "mean_on_site_force_constant_N_per_m": {"Al": 146, "Sb": 157, "As": 167}, "rms_displacement_along_one_axis_at_298_K_Å": {"Al": 0.098, "Sb": 0.092, "As": 0.09}, "rms_displacement_along_one_axis_at_0_K_Å": {"Al": 0.053, "Sb": 0.038, "As": 0.042}, "rms_displacement_by_axis_at_298_K_Å": {"Al": {"c": 0.097, "perpendicular to c": 0.098}, "Sb": {"c": 0.093, "perpendicular to c": 0.091}, "As": {"c": 0.088, "perpendicular to c": 0.091}}}, "structure": {"cell": {"a": 5.914, "c": 11.784}, "sites": [["Al", "8d", 0.2763, 0.25, 0.125], ["Sb", "4a", 0, 0, 0], ["As", "4b", 0, 0, 0.5]], "relaxed_in": "r²SCAN+rVV10", "starting_structure": "a calculated one from the Alexandria database"}, "ground_state": {"method": "r²SCAN+rVV10", "program": "dft", "energy_above_hull_meV_per_atom": 18, "magnetic_order": "none"}, "notes_on_the_results": {"notes": ["The zone's boundary is listed only where a wave doubles the cell. The softest mode there has 61% of its kinetic energy on Sb, 20% on As and 19% on Al. Sb moves furthest."]}, "run_times": {"this_property": ["r²SCAN+rVV10 single point (8 atoms, 128 k-points): 10 s on 4 vCPUs (AMD EPYC).", "r²SCAN+rVV10 single point, 30 runs: from 5 s (8 atoms, 128 k-points) to 16 s (16 atoms, 64 k-points) on 16 vCPUs, summing to 5.7 min.", "r²SCAN DFPT permittivity and Born charges with their ground state (8 atoms, 75 k-points, 7×7×7 k-mesh for the density and further k-points of its own for the field's response): 73 s on 4 vCPUs (AMD EPYC).", "phonopy, phonon spectrum and thermal properties from given force constants (8 atoms): 3 s on 4 vCPUs (AMD EPYC).", "phonopy, phonon density of states from given force constants (8 atoms): 2 s on 4 vCPUs (Intel Xeon).", "phonopy, phonon dispersion from given force constants (8 atoms): 1 s on 4 vCPUs (Intel Xeon).", "Together these used 97 vCPU-minutes."]}}